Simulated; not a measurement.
{"material": "ScCu₂Ga on α-Ga₂O₃(0001)", "family": "contacts to zinc oxide and gallium oxide", "design": {"semiconductor": "alpha-Ga2O3", "face": "(0001)", "contact": "ScCu2Ga"}, "name": "ScCu₂Ga on α-Ga₂O₃(0001)", "semiconductor": "alpha-Ga2O3", "semiconductor_face": "(0001)", "contact": "ScCu2Ga", "contact_structure": "relaxed from COD 1524876", "contact_space_group": "Fm-3m", "spin": "none, so any magnetic order is left out", "terminating_element": null, "segregated_element": null, "method": "Periodic cells of alternating semiconductor and contact, each with two interfaces and its own orientation of the contact, which takes the strain. The learned potential PET-MAD chose each cell's endings and arrangement. Our DFT code then relaxed all but the semiconductor's middle in r²SCAN (PAW, 480 eV). A barrier joins r²SCAN's Fermi level to the bulk's HSE06 band edges through the electrostatic potential in that middle, with spin–orbit coupling in the valence edge. It and the interface energy are means of the cell's two interfaces. The interface energy is against the bulk semiconductor and the strained contact, whose strain energy is the learned potential's, at the chemical potentials given, which are in the middle of any range that is left free, and against the pure element for any added atoms. That with no reservoir has each cell at the potentials that favour it least, of those that the two crystals allow. A relaxation has settled once its forces are under 0.12 eV/Å and the next step promises under 0.03 eV, or once they are under 0.35 eV/Å and two steps have gained under 0.03 eV.", "check_against_measurements": {"summary": "This method failed its comparison with measurements on such contacts. Against published electron barriers of 28 contacts on ZnO and β-Ga₂O₃, it was 0.57 eV off (root mean square), and 0.28 eV too low on average. The difference between two contacts was 0.75 eV off, which is worse than the 0.25 eV of predicting none, as it makes barriers vary with the metal far more than measured ones do. Compounds and interface energies are unchecked. That comparison came before the search was made to favour stoichiometric faces, and a rerun of most of its cases was still worse than predicting none. The calculated gaps of ZnO and β-Ga₂O₃ are only 2.50 and 4.19 eV, against a measured 3.35 (as quoted in Allen's thesis, University of Canterbury, 2008) and 4.88 (as quoted by Mock et al., Physical Review B 96, 245205, 2017), so hole barriers are probably too low. So these values are this method's, and aren't known to be a real contact's.", "properties": {}}, "notes": ["every interface is clean and at 0 K; the search lets the outer 3 to 4 Å of each crystal mix, which for a reactive metal can take up most or all of the contact, as that may be only 11 Å thick", "the search is short and can miss the lowest arrangement, and the barriers have no image lowering or band bending", "the k-mesh is shifted to leave out the zone's centre, so states at a band's very edge aren't sampled; a negative barrier means that the Fermi level lies in the band, and its size is rough", "VASP supplied the band edges' small steps from the k-mesh to the true extrema, and the spin–orbit shift", "in choosing the cells, any more or less O than a stoichiometric face has was priced at whichever end of the semiconductor's range of chemical potentials favours it least"], "caution": "Some of these results are doubtful; see the notes after them.", "electron_barrier_eV": 0.02, "hole_barrier_eV": 4.6, "hse06_band_gap_eV": 4.62, "interface_energy_J_per_m2": -1.74, "interface_energy_with_no_reservoir_J_per_m2": -0.59, "values_are": "means over the cells", "cells_without_a_result": 0, "barrier_standard_error_eV": 0.27, "barrier_standard_error_is": "from the 0.27 eV by which such a contact's cells usually scatter", "chemical_potentials_against_the_elements_eV": {"Ga": -0.55, "O": -3.08, "Sc": -0.55, "Cu": -0.27}, "cells": [{"contact_face": "(111)", "contact_strains_percent": [-0.4, -0.4], "area_angstrom2": 64.5, "formula": "Cu32Ga77O99Sc22", "electron_barrier_eV": 0.02, "hole_barrier_eV": 4.6, "interface_energy_J_per_m2": -1.74, "rough_electron_barriers_at_the_semiconductors_upper_and_lower_faces_from_the_field_in_its_middle_eV": [-0.03, 0.08], "k_mesh": [4, 4, 1], "largest_force_eV_per_angstrom": 0.119, "relaxation_settled": true, "thickest_mixed_layer_angstrom": 2.4, "contact_atoms": 70, "contact_atoms_over_3.6_angstrom_from_the_semiconductors": 46, "structure_from_the_learned_potential": {"lattice_angstrom": [[0.0, 8.633, 0.0], [-7.476, -4.317, 0.0], [-2.614, -1.598, 41.031]], "species": ["Cu", "Ga", "Cu", "Ga", "Ga", "Ga", "Cu", "Cu", "Cu", "Cu", "Cu", "Cu", "Ga", "Sc", "Sc", "Sc", "Sc", "Sc", "O", "O", "O", "O", "O", "O", "O", "O", "O", "Ga", "Ga", "Ga", "Ga", "Ga", "Ga", "O", "O", "O", "O", "O", "O", "O", "O", "O", "Ga", "Ga", "Ga", "Ga", "Ga", "Ga", "O", "O", "O", "O", "O", "O", "O", "O", "O", "Ga", "Ga", "Ga", "Ga", "Ga", "Ga", "O", "O", "O", "O", "O", "O", "O", "O", "O", "Ga", "Ga", "Ga", "Ga", "Ga", "Ga", "O", "O", "O", "O", "O", "O", "O", "O", "O", "Ga", "Ga", "Ga", "Ga", "Ga", "Ga", "O", "O", "O", "O", "O", "O", "O", "O", "O", "Ga", "Ga", "Ga", "Ga", "Ga", "Ga", "O", "O", "O", "O", "O", "O", "O", "O", "O", "Ga", "Ga", "Ga", "Ga", "Ga", "Ga", "O", "O", "O", "O", "O", "O", "O", "O", "O", "Ga", "Ga", "Ga", "Ga", "Ga", "Ga", "O", "O", "O", "O", "O", "O", "O", "O", "O", "Ga", "Ga", "Ga", "Ga", "Ga", "Ga", "O", "O", "O", "O", "O", "O", "O", "O", "O", "Ga", "Ga", "Ga", "Ga", "Ga", "Ga", "O", "O", "O", "O", "O", "O", "O", "O", "O", "Sc", "Sc", "Sc", "Sc", "Sc", "Cu", "Cu", "Cu", "Cu", "Cu", "Cu", "Cu", "Ga", "Ga", "Ga", "Ga", "Cu", "Sc", "Sc", "Sc", "Sc", "Cu", "Cu", "Cu", "Cu", "Ga", "Ga", "Ga", "Ga", "Cu", "Cu", "Cu", "Cu", "Sc", "Sc", "Sc", "Sc", "Cu", "Cu", "Cu", "Cu", "Ga", "Ga", "Ga", "Ga", "Cu", "Cu", "Cu", "Cu", "Sc", "Sc", "Sc", "Sc"], "cartesian_positions_angstrom": [[-1.001, 0.883, -16.632], [-2.314, -1.301, -15.574], [-4.828, 3.028, -15.359], [-2.311, 3.054, -15.329], [-6.037, -3.409, -15.337], [-6.096, 0.873, -15.069], [-4.761, -1.289, -14.843], [-1.112, 5.234, -14.844], [0.185, 3.013, -14.422], [-3.598, 5.14, -14.413], [-3.602, 0.868, -14.348], [0.165, 7.408, -14.352], [-1.133, 0.886, -14.244], [-2.281, -1.405, -12.726], [-4.891, 2.821, -12.664], [-1.606, 4.057, -12.262], [-5.34, -0.57, -12.156], [0.026, 0.518, -11.803], [-3.742, 4.211, -11.795], [-6.091, -2.487, -11.434], [-7.025, -0.044, -11.311], [-1.504, 5.889, -11.456], [-4.175, 1.225, -11.71], [-3.78, -1.516, -11.326], [-6.309, 3.016, -11.186], [-1.275, 2.366, -11.272], [-1.697, -0.18, -11.137], [-4.544, 5.523, -10.627], [-2.67, 1.372, -10.488], [0.045, 5.856, -10.381], [-7.433, -1.431, -9.777], [-2.447, -1.378, -9.778], [-5.104, 2.896, -9.552], [-5.726, 4.546, -9.071], [-3.292, 2.787, -9.223], [-3.374, 5.724, -9.12], [-5.976, 1.384, -9.024], [-0.785, 4.435, -9.003], [-0.708, 7.077, -9.003], [-3.269, 0.165, -9.02], [-0.924, 1.417, -8.958], [-5.724, -1.492, -8.97], [-2.484, 4.288, -8.147], [-7.462, 4.342, -8.08], [-4.984, -0.004, -8.094], [-5.003, -2.826, -7.622], [-2.444, 1.397, -7.559], [-0.033, 5.728, -7.519], [-4.026, 4.313, -6.856], [-6.688, 2.989, -6.811], [-4.206, 1.347, -6.814], [-1.752, 2.995, -6.788], [-4.201, -1.309, -6.778], [-1.761, 5.625, -6.759], [-6.698, -3.004, -6.733], [-1.507, -0.037, -6.746], [-6.503, 0.006, -6.727], [-0.005, 2.871, -5.89], [-2.501, -1.448, -5.877], [-4.968, 2.887, -5.903], [-4.994, 0.001, -5.274], [-7.467, -4.316, -5.271], [-2.491, 4.32, -5.299], [-3.25, -0.121, -4.517], [-0.765, 1.569, -4.516], [-3.468, 2.875, -4.535], [-5.723, 4.188, -4.521], [-3.257, 5.88, -4.516], [-5.964, -1.448, -4.509], [-0.755, 4.189, -4.521], [-5.74, 1.578, -4.516], [-0.972, 7.184, -4.518], [-2.492, 1.439, -3.657], [-4.984, -2.878, -3.657], [0.0, 5.755, -3.657], [0.0, 2.878, -3.064], [-2.492, -1.439, -3.064], [-4.984, 2.878, -3.064], [-6.72, 0.128, -2.24], [-1.736, 2.75, -2.24], [-6.498, -2.878, -2.24], [-1.736, 0.128, -2.24], [-4.228, -1.567, -2.24], [-1.513, 5.755, -2.24], [-4.228, 4.445, -2.24], [-6.72, 2.75, -2.24], [-4.005, 1.439, -2.24], [-4.984, 0.0, -1.417], [-7.476, -4.316, -1.417], [-2.492, 4.316, -1.417], [-2.492, 1.439, -0.823], [-4.984, 5.755, -0.823], [-7.476, 1.439, -0.823], [-0.757, 1.311, 0.0], [-5.741, -1.311, 0.0], [-0.979, 4.316, 0.0], [-3.249, 5.627, 0.0], [-0.757, 7.322, 0.0], [-3.471, 0.0, 0.0], [-5.741, 1.311, 0.0], [-3.249, 3.006, 0.0], [-5.963, 4.316, 0.0], [0.0, 2.878, 0.823], [-2.492, -1.439, 0.823], [-4.984, 2.878, 0.823], [-4.984, 0.0, 1.417], [-7.476, -4.316, 1.417], [-2.492, 4.316, 1.417], [-4.228, 1.567, 2.24], [-6.72, -0.128, 2.24], [-4.005, -1.439, 2.24], [-6.72, -2.75, 2.24], [-1.736, -0.128, 2.24], [-6.498, 2.878, 2.24], [-1.736, 5.884, 2.24], [-4.228, 4.188, 2.24], [-1.513, 2.878, 2.24], [-2.492, 1.439, 3.064], [-4.984, -2.878, 3.064], [0.0, 5.755, 3.064], [0.0, 2.878, 3.657], [-2.492, -1.439, 3.657], [-4.984, 2.878, 3.657], [-5.739, -1.573, 4.516], [-3.25, 0.12, 4.512], [-5.964, 1.448, 4.505], [-0.765, 7.061, 4.513], [-5.727, 4.444, 4.52], [-0.968, 1.444, 4.516], [-3.255, 2.75, 4.513], [-0.758, 4.444, 4.516], [-3.469, 5.761, 4.529], [-4.992, 0.005, 5.274], [-7.468, -4.322, 5.279], [-2.496, 4.314, 5.299], [-2.489, 1.439, 5.877], [-4.972, -2.879, 5.899], [-0.009, 5.756, 5.889], [-6.71, 3.002, 6.734], [-1.755, 3.004, 6.747], [-6.5, -0.007, 6.725], [-4.201, 1.303, 6.753], [-1.506, 0.021, 6.749], [-1.748, 5.641, 6.783], [-6.69, -2.992, 6.808], [-4.021, 4.32, 6.825], [-4.204, -1.342, 6.817], [-0.031, 2.905, 7.523], [-4.994, 2.829, 7.574], [-2.448, -1.407, 7.574], [-7.478, 4.284, 8.098], [-4.97, 0.009, 8.097], [-2.483, 4.338, 8.14], [-5.71, 1.501, 8.966], [-0.944, 7.206, 8.986], [-0.789, 4.208, 8.997], [-0.726, 1.54, 8.994], [-3.393, 2.896, 9.069], [-5.717, 4.088, 9.019], [-3.255, -0.132, 9.043], [-5.974, -1.383, 9.02], [-3.292, 5.865, 9.197], [-5.105, 5.729, 9.53], [-7.428, 1.445, 9.795], [-2.439, 1.42, 9.853], [-7.437, -1.595, 10.379], [-4.677, 3.049, 10.5], [-2.688, -1.344, 10.482], [-6.368, -3.042, 11.153], [-1.732, 0.154, 11.268], [-6.251, 2.463, 11.311], [-1.594, 2.661, 11.34], [-3.86, 1.523, 11.313], [-7.107, 0.009, 11.295], [-1.365, 6.259, 11.346], [-3.827, 4.365, 11.66], [-4.212, -1.212, 11.685], [-0.146, 7.927, 12.072], [-1.723, 4.489, 12.134], [-5.403, 0.547, 12.108], [-4.937, -2.858, 12.543], [-2.392, 1.425, 12.796], [-3.693, -0.788, 14.122], [-3.721, 3.601, 14.131], [-7.417, -2.906, 14.183], [-7.426, 1.408, 14.234], [-6.179, 3.591, 14.648], [-2.472, 5.718, 14.752], [-6.173, -0.773, 14.68], [-1.215, 7.892, 14.946], [-1.206, 3.55, 14.964], [-4.914, 1.41, 14.964], [-4.956, 5.722, 15.289], [-2.431, 1.405, 15.665], [-3.766, 3.593, 16.694], [-7.416, 1.421, 16.748], [-3.706, -0.811, 16.683], [-7.374, -2.88, 16.751], [-1.205, 7.913, 17.652], [-4.929, 5.728, 17.8], [-1.249, 3.575, 17.616], [-4.908, 1.375, 17.669], [-2.431, 5.735, 18.584], [-6.189, 3.557, 18.58], [-2.443, 1.417, 18.514], [-6.199, -0.736, 18.597], [-3.701, 3.576, 19.36], [-7.423, 1.422, 19.439], [-3.696, -0.737, 19.32], [-7.421, -2.917, 19.405], [-4.931, 1.421, 20.338], [-1.206, 3.566, 20.265], [-4.934, 5.726, 20.364], [-1.2, 7.891, 20.322], [-2.417, 5.721, 21.334], [-6.195, 3.564, 21.29], [-2.436, 1.422, 21.332], [-6.21, -0.73, 21.346], [-3.705, 3.572, 22.096], [-7.409, 1.445, 22.166], [-3.695, -0.739, 21.967], [-7.421, -2.921, 22.105], [-4.878, 1.357, 23.042], [-1.164, 3.588, 22.832], [-4.901, 5.8, 22.975], [-1.284, 7.889, 23.017], [-6.34, -0.744, 24.051], [-2.326, 1.605, 24.01], [-6.192, 3.583, 23.996], [-2.367, 5.55, 24.026]]}, "structure_relaxed_in_r2scan": {"lattice_angstrom": [[0.0, 8.633, 0.0], [-7.476, -4.317, 0.0], [-2.542, -1.7, 41.017]], "species": ["Cu", "Ga", "Cu", "Ga", "Ga", "Ga", "Cu", "Cu", "Cu", "Cu", "Cu", "Cu", "Ga", "Sc", "Sc", "Sc", "Sc", "Sc", "O", "O", "O", "O", "O", "O", "O", "O", "O", "Ga", "Ga", "Ga", "Ga", "Ga", "Ga", "O", "O", "O", "O", "O", "O", "O", "O", "O", "Ga", "Ga", "Ga", "Ga", "Ga", "Ga", "O", "O", "O", "O", "O", "O", "O", "O", "O", "Ga", "Ga", "Ga", "Ga", "Ga", "Ga", "O", "O", "O", "O", "O", "O", "O", "O", "O", "Ga", "Ga", "Ga", "Ga", "Ga", "Ga", "O", "O", "O", "O", "O", "O", "O", "O", "O", "Ga", "Ga", "Ga", "Ga", "Ga", "Ga", "O", "O", "O", "O", "O", "O", "O", "O", "O", "Ga", "Ga", "Ga", "Ga", "Ga", "Ga", "O", "O", "O", "O", "O", "O", "O", "O", "O", "Ga", "Ga", "Ga", "Ga", "Ga", "Ga", "O", "O", "O", "O", "O", "O", "O", "O", "O", "Ga", "Ga", "Ga", "Ga", "Ga", "Ga", "O", "O", "O", "O", "O", "O", "O", "O", "O", "Ga", "Ga", "Ga", "Ga", "Ga", "Ga", "O", "O", "O", "O", "O", "O", "O", "O", "O", "Ga", "Ga", "Ga", "Ga", "Ga", "Ga", "O", "O", "O", "O", "O", "O", "O", "O", "O", "Sc", "Sc", "Sc", "Sc", "Sc", "Cu", "Cu", "Cu", "Cu", "Cu", "Cu", "Cu", "Ga", "Ga", "Ga", "Ga", "Cu", "Sc", "Sc", "Sc", "Sc", "Cu", "Cu", "Cu", "Cu", "Ga", "Ga", "Ga", "Ga", "Cu", "Cu", "Cu", "Cu", "Sc", "Sc", "Sc", "Sc", "Cu", "Cu", "Cu", "Cu", "Ga", "Ga", "Ga", "Ga", "Cu", "Cu", "Cu", "Cu", "Sc", "Sc", "Sc", "Sc"], "cartesian_positions_angstrom": [[-1.091, 0.98, -16.644], [-2.381, -1.235, -15.598], [-4.878, 3.101, -15.427], [-2.375, 3.127, -15.355], [-6.104, -3.353, -15.345], [-6.146, 0.913, -15.066], [-4.824, -1.27, -14.764], [-1.153, 5.284, -14.706], [0.116, 3.032, -14.359], [-3.622, 5.174, -14.396], [-3.719, 0.876, -14.334], [0.12, 7.425, -14.294], [-1.277, 0.919, -14.262], [-2.359, -1.414, -12.767], [-4.958, 2.838, -12.724], [-1.731, 4.124, -12.154], [-5.369, -0.495, -12.071], [-0.05, 0.557, -11.889], [-3.895, 4.126, -11.512], [-6.222, -2.431, -11.278], [-7.097, 0.003, -11.273], [-1.632, 5.926, -11.272], [-4.356, 1.398, -11.307], [-3.854, -1.502, -11.268], [-6.426, 3.056, -11.216], [-1.343, 2.41, -11.222], [-1.745, -0.164, -11.153], [-4.653, 5.564, -10.506], [-2.653, 1.353, -10.417], [0.044, 5.919, -10.375], [-7.421, -1.442, -9.804], [-2.444, -1.432, -9.818], [-4.99, 2.823, -9.811], [-5.653, 4.448, -9.038], [-3.246, 2.725, -9.056], [-3.403, 5.734, -9.017], [-5.963, 1.431, -8.982], [-0.769, 4.415, -8.94], [-0.725, 7.07, -8.957], [-3.231, 0.117, -8.96], [-0.879, 1.402, -8.924], [-5.715, -1.503, -8.916], [-2.477, 4.27, -8.138], [-7.398, 4.311, -8.12], [-4.97, 0.013, -8.105], [-4.968, -2.84, -7.606], [-2.424, 1.397, -7.566], [-0.013, 5.724, -7.543], [-3.991, 4.318, -6.769], [-6.692, 2.992, -6.749], [-4.194, 1.314, -6.748], [-1.731, 2.981, -6.729], [-4.2, -1.313, -6.718], [-1.734, 5.62, -6.715], [-6.672, -3.022, -6.711], [-1.484, -0.025, -6.705], [-6.488, 0.014, -6.689], [0.015, 2.865, -5.904], [-2.481, -1.446, -5.888], [-4.959, 2.878, -5.913], [-4.979, -0.001, -5.293], [-7.463, -4.322, -5.299], [-2.484, 4.318, -5.309], [-3.245, -0.127, -4.477], [-0.75, 1.564, -4.484], [-3.465, 2.878, -4.494], [-5.728, 4.183, -4.486], [-3.245, 5.879, -4.479], [-5.958, -1.44, -4.478], [-0.754, 4.184, -4.482], [-5.732, 1.571, -4.482], [-0.969, 7.192, -4.479], [-2.492, 1.439, -3.657], [-4.984, -2.878, -3.657], [0.0, 5.755, -3.657], [0.0, 2.878, -3.064], [-2.492, -1.439, -3.064], [-4.984, 2.878, -3.064], [-6.72, 0.128, -2.24], [-1.736, 2.75, -2.24], [-6.498, -2.878, -2.24], [-1.736, 0.128, -2.24], [-4.228, -1.567, -2.24], [-1.513, 5.755, -2.24], [-4.228, 4.445, -2.24], [-6.72, 2.75, -2.24], [-4.005, 1.439, -2.24], [-4.984, 0.0, -1.417], [-7.476, -4.316, -1.417], [-2.492, 4.316, -1.417], [-2.492, 1.439, -0.823], [-4.984, 5.755, -0.823], [-7.476, 1.439, -0.823], [-0.757, 1.311, 0.0], [-5.741, -1.311, 0.0], [-0.979, 4.316, 0.0], [-3.249, 5.627, 0.0], [-0.757, 7.322, 0.0], [-3.471, 0.0, 0.0], [-5.741, 1.311, 0.0], [-3.249, 3.006, 0.0], [-5.963, 4.316, 0.0], [0.0, 2.878, 0.823], [-2.492, -1.439, 0.823], [-4.984, 2.878, 0.823], [-4.984, 0.0, 1.417], [-7.476, -4.316, 1.417], [-2.492, 4.316, 1.417], [-4.228, 1.567, 2.24], [-6.72, -0.128, 2.24], [-4.005, -1.439, 2.24], [-6.72, -2.75, 2.24], [-1.736, -0.128, 2.24], [-6.498, 2.878, 2.24], [-1.736, 5.884, 2.24], [-4.228, 4.188, 2.24], [-1.513, 2.878, 2.24], [-2.492, 1.439, 3.064], [-4.984, -2.878, 3.064], [0.0, 5.755, 3.064], [0.0, 2.878, 3.657], [-2.492, -1.439, 3.657], [-4.984, 2.878, 3.657], [-5.736, -1.569, 4.486], [-3.249, 0.128, 4.481], [-5.963, 1.442, 4.473], [-0.759, 7.068, 4.484], [-5.732, 4.45, 4.486], [-0.972, 1.438, 4.483], [-3.25, 2.753, 4.483], [-0.762, 4.448, 4.482], [-3.471, 5.757, 4.493], [-4.988, 0.006, 5.291], [-7.466, -4.316, 5.301], [-2.495, 4.316, 5.31], [-2.486, 1.442, 5.889], [-4.972, -2.872, 5.907], [-0.008, 5.763, 5.9], [-6.705, 3.013, 6.698], [-1.746, 3.012, 6.713], [-6.5, -0.004, 6.685], [-4.21, 1.311, 6.718], [-1.508, 0.016, 6.72], [-1.754, 5.642, 6.736], [-6.707, -2.991, 6.748], [-4.007, 4.32, 6.768], [-4.202, -1.311, 6.759], [-0.025, 2.914, 7.535], [-4.993, 2.841, 7.58], [-2.447, -1.412, 7.591], [-7.471, 4.31, 8.12], [-4.969, 0.014, 8.105], [-2.496, 4.344, 8.145], [-5.726, 1.516, 8.926], [-0.93, 7.209, 8.933], [-0.791, 4.225, 8.946], [-0.751, 1.564, 8.962], [-3.424, 2.892, 9.016], [-5.708, 4.133, 8.958], [-3.249, -0.105, 9.016], [-5.968, -1.396, 8.947], [-3.292, 5.918, 9.076], [-5.074, 5.744, 9.62], [-7.438, 1.464, 9.809], [-2.448, 1.445, 9.897], [-7.441, -1.572, 10.365], [-4.722, 3.045, 10.476], [-2.732, -1.315, 10.476], [-6.357, -2.966, 11.073], [-1.749, 0.14, 11.282], [-6.326, 2.511, 11.256], [-1.628, 2.672, 11.282], [-3.886, 1.541, 11.297], [-7.114, 0.045, 11.242], [-1.443, 6.216, 11.274], [-3.908, 4.484, 11.438], [-4.286, -1.231, 11.582], [-0.28, 7.775, 12.211], [-1.811, 4.472, 12.119], [-5.402, 0.539, 12.122], [-5.018, -2.866, 12.559], [-2.367, 1.425, 12.87], [-3.664, -0.797, 14.111], [-3.692, 3.567, 14.159], [-7.417, -2.974, 14.143], [-7.409, 1.341, 14.184], [-6.155, 3.548, 14.665], [-2.452, 5.707, 14.725], [-6.148, -0.829, 14.653], [-1.214, 7.887, 15.024], [-1.176, 3.502, 14.955], [-4.874, 1.395, 14.946], [-4.927, 5.686, 15.303], [-2.398, 1.414, 15.767], [-3.728, 3.594, 16.732], [-7.401, 1.41, 16.715], [-3.714, -0.814, 16.674], [-7.345, -2.919, 16.752], [-1.216, 7.881, 17.664], [-4.918, 5.712, 17.801], [-1.211, 3.546, 17.606], [-4.908, 1.366, 17.653], [-2.423, 5.71, 18.608], [-6.187, 3.527, 18.571], [-2.434, 1.397, 18.505], [-6.192, -0.748, 18.59], [-3.703, 3.568, 19.389], [-7.421, 1.413, 19.425], [-3.679, -0.754, 19.3], [-7.408, -2.935, 19.396], [-4.923, 1.405, 20.324], [-1.202, 3.544, 20.244], [-4.929, 5.723, 20.358], [-1.198, 7.881, 20.334], [-2.414, 5.704, 21.337], [-6.176, 3.549, 21.255], [-2.438, 1.409, 21.352], [-6.213, -0.731, 21.313], [-3.707, 3.558, 22.09], [-7.407, 1.441, 22.174], [-3.705, -0.761, 21.947], [-7.412, -2.938, 22.066], [-4.859, 1.344, 23.031], [-1.177, 3.564, 22.79], [-4.884, 5.771, 22.963], [-1.317, 7.882, 23.019], [-6.348, -0.784, 24.003], [-2.319, 1.588, 24.042], [-6.209, 3.576, 23.958], [-2.374, 5.525, 24.032]]}}], "notes_on_the_results": {"notes": ["at electron barriers under 0.27 eV the Fermi level is inside r²SCAN's own conduction band, whose electrons may hold the barrier up", "in its cell the two crystals have mixed, so the interface isn't abrupt: the barrier there is that of the mixed layer found, and not of the contact's own crystal and face, and the interface energy includes the heat of that reaction, as far as this thin cell and short search let it go", "the search could add or remove atoms at the chemical potentials given, as if from a reservoir, and the interface energy includes what that gained; had the two crystals been their only source, with pure elements left over, the same cells would give −0.59 J/m², or less if those elements reacted in turn"]}, "run_times": ["structure search with the learned potential PET-MAD (230 atoms): 1,193 s on 16 vCPUs (AMD EPYC).", "r²SCAN relaxation in our DFT code (230 atoms): 511 s on 16 vCPUs (AMD EPYC).", "r²SCAN single point in our DFT code (230 atoms): 1,582 s on 60 vCPUs (Intel Xeon)."]}